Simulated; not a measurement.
{"formula": "CaCo2F6", "space_group": "P-31m", "property": "band gap", "method": {"name": "HSE06, without phonons or spin–orbit coupling", "program": "dft", "known_error": "In our tests on 44 magnetic insulators of 3d metals, HSE06 missed the measured gap, mostly an edge of absorption, by 0.7 eV on average, and was usually too wide."}, "notes": ["Excitations within a partly filled d shell can absorb light far below this gap.", "The remaining notes are on the crystal's structure and ground state.", "r²SCAN+U can choose the wrong magnetic order, or give one to a crystal that really has none."], "caution": "The crystal's structure or ground state is in some doubt; see the notes after the results.", "values": {"band_gap_eV": 5.07, "gap_type": "direct", "valence_top_at": "Γ", "conduction_bottom_at": "Γ", "least_direct_gap_eV": 5.07, "sizes_of_the_largest_moments_within_atomic_spheres_μB": {"Co": 2.66}}, "structure": {"cell": {"a": 5.313, "c": 4.817}, "sites": [["Ca", "1a", 0, 0, 0], ["Co", "2d", "1/3", "2/3", 0.5], ["F", "6k", 0.3475, 0, 0.2757]], "relaxed_in": "r²SCAN+U (U = 2.3 eV on Co)", "starting_structure": "a calculated one from the Alexandria database"}, "ground_state": {"method": "r²SCAN+U", "program": "dft", "energy_above_hull_meV_per_atom": 26, "band_gap_eV": 3.94, "magnetic_order": "ferromagnetic", "kind_of_order_is_decided_in_this_method": false}, "notes_on_the_results": {"notes": ["Both edges belong to the minority spin.", "The remaining notes are on the crystal's structure and ground state.", "The magnetic order is undecided, since the lowest states are too close to rank with confidence.", "The gap depends on the order: in r²SCAN+U and on the same k-points, another state, with opposed spins and no net moment, has a gap that is 0.05 eV wider."]}, "run_times": {"this_property": ["HSE06 single point (9 atoms, 4×4×4 k-mesh, spin-polarised): 12 s on 16 vCPUs (AMD EPYC)."]}}